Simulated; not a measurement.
{"formula": "Sr4BiO6", "space_group": "R-3c", "property": "orbital make-up of the electronic states", "method": {"name": "r²SCAN, with Löwdin's projections of the states", "program": "our DFT code", "known_error": "In our tests on 61 crystals, our DFT code and VASP agreed within 0.05 eV on a centre and 1 point on a share nine times in ten, but another choice of orbitals often changes a share by 10 to 60% of itself, and typically moves a centre by 0.1 eV, or by 0.3 for an early metal's d and 0.7 for a metal's p."}, "notes": ["Our DFT code projects the states on free atoms' orbitals, made orthogonal by Löwdin's method, and our own script averages over energy, so counts and shares are approximate.", "A shell's centre is the mean energy of the middle 80% of its filled states, over all its element's atoms, and its marks are the means around their 10% and 90% points. Its count includes its share of the bonds, so a formally empty shell has one too.", "What a shell has below the lowest energy that is counted, as in the 2s bands of N, O and F, is left out, so its count can be short.", "Energies are from the valence-band top, and states are counted down to −12 eV, or −17 for Bi 6s. A shell may have gaps between its marks, so its centre is a mean and needn't be a level. Weight in a distant band can pull a mark far out, and the centre too.", "The shares of the highest filled and the lowest empty state are means over any states that are degenerate with them. Those within 0.3 eV can differ, since a flatter band nearby can outweigh that state.", "The rest of the states lies in shells that aren't named, such as most elements' outer s, or in no orbital, as between the atoms. Most metals' empty p shells aren't projected on, so their neighbours' counts and shares take in part of that weight.", "The empty d shell of Sr is projected on for the shares, and not for the counts.", "The d shell of Sr is wide enough to take in part of the neighbours' states, so its weight in the filled states can be too high.", "These states are calculated without spin–orbit coupling, which would split Bi 6p.", "The remaining notes are on the crystal's structure and ground state.", "The ground state's band edges weren't searched for again with spin–orbit coupling, so its gap with that may be too wide. The ground state's two gaps alone don't show whether spin–orbit coupling has inverted the bands.", "r²SCAN can choose the wrong magnetic order, or give one to a crystal that really has none."], "caution": "The crystal's structure or ground state is in some doubt; see the notes after the results.", "structure": {"cell": {"a": 10.137, "c": 12.242}, "sites": [["Sr", "6a", 0, 0, 0.25], ["Sr", "18e", 0.3562, 0, 0.25], ["Bi", "6b", 0, 0, 0], ["O", "36f", 0.0323, 0.1936, 0.3924]], "relaxed_in": "r²SCAN", "starting_structure": "a calculated one from the Alexandria database"}, "values": {"filled_shells": {"Bi 6s": {"electrons_per_atom": 1.4, "centre_eV": -9.47, "lower_mark_eV": -10.4, "upper_mark_eV": -1.3}, "Bi 6p": {"electrons_per_atom": 1.3, "centre_eV": -4.81, "lower_mark_eV": -5.1, "upper_mark_eV": -4.3}, "O 2p": {"electrons_per_atom": 5.2, "centre_eV": -2.96, "lower_mark_eV": -4.6, "upper_mark_eV": -2.1}}, "shares_within_0.3_eV_of_the_valence_band_top_percent": {"O 2p": 66, "Bi 6s": 22, "Sr 4d": 6, "the rest": 6}, "shares_within_0.3_eV_of_the_conduction_band_bottom_percent": {"O 2p": 65, "Bi 6s": 22, "Sr 4d": 7, "the rest": 6}, "shares_of_the_highest_filled_state_percent": {"O 2p": 68, "Bi 6s": 22, "Sr 4d": 7, "the rest": 3}, "shares_of_the_lowest_empty_state_percent": {"O 2p": 63, "Bi 6s": 22, "Sr 4d": 6, "the rest": 9}}, "ground_state": {"method": "r²SCAN", "program": "our DFT code", "energy_above_hull_meV_per_atom": 92, "magnetic_order": "antiferromagnetic"}, "notes_on_the_results": {"notes": ["The remaining notes are on the crystal's structure and ground state.", "Each spin is spread over several atoms or lies between them. The spin density's absolute value adds up to 1.06 μB per formula unit, and the moments within atomic spheres, without their signs, to 0.84. The state that counts as parallel spins has a net moment of 0.92 μB per formula unit.", "In r²SCAN, a gap as narrow as this crystal's is often half the real one, or less.", "By the formula's charges, its Bi has a partly filled s shell, so in the real crystal those ions may split into two valences, and have no moments. In our tests the lowest forms of BaBiO₃, SrBiO₃ and BiO₂ had two Bi sites and no moments."]}, "run_times": {"this_property": ["Our DFT code, r²SCAN single point with density of states, 2 runs (44 atoms, 4×4×4 k-mesh, 7×7×7 k-mesh for the density of states, spin-polarised): 20 to 23 min each on 16 vCPUs (Intel Xeon).", "Of these, the runs added for the analysis of the shells (methods run: r²SCAN) used 5.3 vCPU-hours.", "A calculation may also rest on runs that weren't added for it."]}}